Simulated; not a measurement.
{"formula": "YOF", "space_group": "P2_1/c", "property": "point defect", "of": {"defect": "O on F's site"}, "method": {"name": "DD-RSH-CAM supercell at one k-point, with the atoms held where r²SCAN left them after a search in PBEsol, and corrected for its size", "program": "VASP 6.6.1, with our DFT code for the band gap and the permittivities, and pydefect 0.10.1 for the correction", "known_error": "This sort of defect wasn't checked systematically, but donors' levels deeper than 0.1 eV were 0.4 eV from measured ones on average, and anion vacancies' 0.2 eV."}, "notes": ["Charges from +1 to −1 were calculated, in a supercell of 72 atoms whose images lie 10.2 Å apart. There, at one mean-value k-point, away from Γ, VASP relaxed eight defect structures with PBEsol, and then, with r²SCAN, the best at each charge that the defect held. A relaxation stops, often at its first step in the second functional, once it is predicted to gain under 4 meV more in the first or 8 meV in the second, and that gain is counted. One that runs out of steps may have up to 50 meV left. The size correction (after Kumagai and Oba) uses a static permittivity of 7.5 to 11.3 by axis.", "The remaining notes are on the crystal's structure and ground state.", "The gap in r²SCAN is typically 20 to 30% too narrow, by our tests."], "caution": "Some of these results are doubtful; see the notes after them.", "structure": {"cell": {"a": 5.607, "b": 5.502, "c": 5.596, "beta": 99.7}, "sites": [["Y", "4e", 0.1953, 0.0245, 0.2863], ["O", "4e", 0.036, 0.7478, 0.51], ["F", "4e", 0.4468, 0.1868, 0.6422]], "relaxed_in": "r²SCAN", "starting_structure": "a calculated one from the Alexandria database"}, "values": {"stable_charges": null, "transition_levels": null}, "ground_state": {"method": "r²SCAN", "program": "our DFT code", "energy_above_hull_meV_per_atom": 6, "magnetic_order": "none"}, "notes_on_the_results": {"notes": ["VASP then ran DD-RSH-CAM on three of the defect's structures and on the perfect cell, with the atoms held. Those are the states that were stable in r²SCAN or might become so, and the hybrid hasn't tested any other charge. The valence-band top is the perfect cell's highest level, moved by r²SCAN's step from its k-point to the true top, and the gap of 8.6 eV is DD-RSH-CAM's by our DFT code. DD-RSH-CAM's share of exact exchange falls from 100% at short range to 33% at long range, which is the inverse of the crystal's electronic permittivity, and is half way between at 0.3 Å.", "Its levels in DD-RSH-CAM aren't settled, since not every run finished soundly.", "Counting from the valence-band top, the study from r²SCAN's energies, in HSE06's gap of 6.7 eV, has (0/−1) at 1.35 eV. That puts (0/−1) 5.31 eV below HSE06's conduction-band bottom.", "These further numbers aren't settled. By DD-RSH-CAM's own states, at 0 and −1, (0/−1) lies 3.17 eV above the valence-band top.", "The remaining notes are on the crystal's structure and ground state.", "The crystal lies 6 meV per atom above another structure of this formula, a measured one (COD 2106385) in space group R-3m."]}, "run_times": {"this_property": ["Our DFT code, r²SCAN DFPT permittivity and Born charges with their ground state (12 atoms, 60 k-points, further k-points of its own for the field's response): 5 s on 16 vCPUs (AMD EPYC).", "Our DFT code, RPA@r²SCAN dielectric matrix at one q-point with its ground state (12 atoms, 4 k-points, 710 empty bands, 150 eV screening cutoff): 12 s on 16 vCPUs (AMD EPYC).", "Our DFT code, DD-RSH-CAM single point (12 atoms, 36 k-points): 38 s on 16 vCPUs (AMD EPYC).", "Our DFT code, DD-RSH-CAM's screened stand-in single point with band energies (12 atoms, 36 k-points, bands at 5 k-points): 68 s on 16 vCPUs (AMD EPYC).", "Our DFT code, r²SCAN single point (12 atoms, 60 k-points): 8 s on 4 vCPUs (AMD EPYC).", "Our DFT code, HSE06 single point with band energies (12 atoms, 36 k-points, bands at 5 k-points): 42 s on 16 vCPUs (AMD EPYC).", "Our DFT code, r²SCAN single point with band energies (12 atoms, 126 k-points, bands at 4 k-points): 10 s on 4 vCPUs (AMD EPYC).", "Our DFT code, r²SCAN DFPT Γ-point phonons, permittivity and Born charges with their ground state (12 atoms, 60 k-points, further k-points of its own for the field's response): 19 s on 16 vCPUs (AMD EPYC).", "pydefect, finite-size charge corrections, 9 runs: 2 to 3 s each on 4 vCPUs, summing to 23 s.", "Its runs, timed or not, include those on the perfect crystal, and the semilocal search for the defect's structures."]}}